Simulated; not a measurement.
{"formula": "Ni12SiB5", "space_group": "Immm", "property": "orbital make-up of the electronic states", "method": {"name": "r²SCAN, with Löwdin's projections of the states", "program": "our DFT code", "known_error": "In our tests on 61 crystals, our DFT code and VASP agreed within 0.05 eV on a centre and 1 point on a share nine times in ten, but another choice of orbitals often changes a share by 10 to 60% of itself, and typically moves a centre by 0.1 eV, or by 0.3 for an early metal's d and 0.7 for a metal's p."}, "notes": ["Our DFT code projects the states on free atoms' orbitals, made orthogonal by Löwdin's method, and our own script averages over energy, so counts and shares are approximate.", "A shell's centre is the mean energy of the middle 80% of its filled states, over all its element's atoms, and its marks are the means around their 10% and 90% points. Its count includes its share of the bonds, so a formally empty shell has one too.", "Energies are from the Fermi level, and states are counted down to −12 eV, or −17 for Si 3p and B 2p. A shell may have gaps between its marks, so its centre is a mean and needn't be a level. Weight in a distant band can pull a mark far out, and the centre too.", "Densities of states are of both spins, and are converged to about 5%, except beside narrow peaks and in dips. Those at the Fermi level are averaged over about 0.1 eV, so beside a steep edge they take in its tail.", "The rest of the states lies in shells that aren't named, such as most elements' outer s, or in no orbital, as between the atoms. Most metals' empty p shells aren't projected on, so their neighbours' counts and shares take in part of that weight."], "structure": {"cell": {"a": 6.59, "b": 6.627, "c": 7.443}, "sites": [["Ni", "8l", 0, 0.1849, 0.2684], ["Ni", "8m", 0.3119, 0, 0.1719], ["Ni", "8n", 0.2132, 0.3151, 0], ["Si", "2a", 0, 0, 0], ["B", "2c", 0.5, 0.5, 0], ["B", "4h", 0, 0.3422, 0.5], ["B", "4j", 0.5, 0, 0.3796]], "relaxed_in": "r²SCAN", "starting_structure": "a calculated one from the Alexandria database"}, "values": {"filled_shells": {"Ni 3d": {"electrons_per_atom": 8.8, "centre_eV": -2.42, "lower_mark_eV": -4.8, "upper_mark_eV": -0.8}, "Si 3p": {"electrons_per_atom": 3.2, "centre_eV": -5.22, "lower_mark_eV": -7.4, "upper_mark_eV": -2.4}, "B 2p": {"electrons_per_atom": 2.7, "centre_eV": -5.47, "lower_mark_eV": -9.1, "upper_mark_eV": -2.4}}, "states_at_the_fermi_level_per_eV_per_atom": 0.5, "mean_states_per_eV_per_atom_in_ranges_from_the_fermi_level": {"−1.5 to 0 eV": 1.18, "−0.3 to 0 eV": 0.51, "0 to 0.3 eV": 0.49, "0 to 1.5 eV": 0.38}, "shares_at_the_fermi_level_percent": {"Ni 3d": 74, "B 2p": 13, "Si 3p": 5, "the rest": 8}, "states_at_the_fermi_level_per_eV_per_atom_of_its_element": {"Ni 3d": 0.55, "Si 3p": 0.43, "B 2p": 0.24}}, "ground_state": {"method": "r²SCAN", "program": "our DFT code", "energy_above_hull_meV_per_atom": 31, "magnetic_order": "none"}, "notes_on_the_results": {"notes": ["Within 1.5 eV of the Fermi level the density of states, per eV and atom and averaged over about 0.1 eV, is highest (1.64) at −1.05 eV. Within 1.5 eV of the Fermi level it is lowest (0.27) at the upper end of that range."]}, "run_times": {"this_property": ["Our DFT code, r²SCAN single point with density of states (18 atoms, 8×8×8 k-mesh, 14×14×14 k-mesh for the density of states): 63 s on 16 vCPUs (AMD EPYC)."]}}